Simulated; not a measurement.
{"formula": "Na2ZrCl6", "space_group": "R-3", "property": "spin–orbit splittings at the band edges", "method": {"name": "r²SCAN with spin–orbit coupling", "program": "dft", "known_error": "In our tests on 11 semiconductors with no atom heavier than tellurium, r²SCAN's split-off energies were typically 5% under the measured ones (in Carrier and Wei, arXiv:cond-mat/0403409), while its gaps are usually too narrow, and its spin splittings have had only one test against measurement (Sakano et al., arXiv:1205.3005)."}, "notes": ["The bands, and so the gap, were made self-consistent with spin–orbit coupling, with no atom moved.", "The crystal has an inversion, which with time reversal keeps every level twofold, so no band's spins are split.", "Coordinates of k are in the reciprocal axes of the conventional cell.", "The remaining notes are on the crystal's structure and ground state.", "The gap of a halide in r²SCAN+rVV10 is typically 25 to 35% too narrow, by our tests."], "caution": "Some of these results are doubtful; see the notes after them.", "structure": {"cell": {"a": 6.793, "c": 17.24}, "sites": [["Na", "6c", 0, 0, 0.3252], ["Zr", "3a", 0, 0, 0], ["Cl", "18f", -0.0149, 0.2922, 0.9179]], "relaxed_in": "r²SCAN+rVV10", "starting_structure": "a calculated one, made by putting other elements into a structure from the Materials Project or the Crystallography Open Database and relaxing it with the learned potential PET-OMat"}, "values": {"r²SCAN_gap_without_the_coupling_eV": 4.02, "r²SCAN_gap_with_the_coupling_eV": 4.01, "valence_top_at": "Γ", "conduction_bottom_at": "zone-boundary point k = (0.5, 0, 0.5)", "valence_spin_splitting_meV": 0, "valence_spin_splitting_coefficient_α_eV_Å": 0, "conduction_spin_splitting_meV": 0, "conduction_spin_splitting_coefficient_α_eV_Å": 0}, "ground_state": {"method": "r²SCAN+rVV10", "program": "dft", "energy_above_hull_meV_per_atom": 0, "magnetic_order": "none"}, "notes_on_the_results": {"notes": ["Without the coupling, the conduction edge at the zone-boundary point k = (0.5, 0, 0.5) has three levels within 252 meV. With it, the second pair of levels there lies 130 meV higher than the first, and the third 273 meV higher. The closest fit to one threefold level has a split-off energy of 89 meV, with the reverse of the coupling's sign in p orbitals. That doesn't count as a value, since unrelated levels can fit an energy so far under their spread by chance.", "Without the coupling, the valence edge isn't a threefold level that lies clear of the other bands, so it gets no split-off energy."]}, "run_times": {"this_property": ["r²SCAN single point, 2 runs (9 atoms): 5 s (50 k-points) and 14 s (6×6×6 k-mesh) on 4 vCPUs (Intel Xeon).", "r²SCAN single point with band energies, 2 runs (9 atoms, 50 k-points): 7 s (bands at 40 k-points) and 8 s (bands at 10 k-points) on 4 vCPUs (Intel Xeon).", "r²SCAN+SOC single point with band energies (9 atoms, 50 k-points, with a search for the band edges over many further k-points): 11 s on 16 vCPUs (Intel Xeon).", "Together these used 5.2 vCPU-minutes."]}}